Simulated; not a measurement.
{"step": "H2O* → OH* + H*", "face": "ScSi(010)", "about": "Part of a network of reactions for the thermal atomic layer deposition of ScSi on itself. The slab was cut from the crystal at rev-vdW-DF2's lattice (a = 3.975, b = 9.870, c = 3.658 Å), and is 7.6 Å thick, with its lowest 50% of atoms held and Sc and Si outermost. In rev-vdW-DF2 it had the lowest surface energy of 26 endings of 9 low-index faces that aren't polar, each in its smallest cell, at chemical potentials midway between those of the film's equilibria with its two neighbouring solids. In rev-vdW-DF2's tests of this slab with Cl, CO and an adatom, a finer k-mesh than the energies' moved an energy of adsorption by up to 0.01 eV (0.6%), a wider cell (where the site was the same) by 0.007 eV (0.3%), and more held layers by 0.02 eV (1.1%), where the percentages are of those energies' mean size. Its low work function can bring the program's warning of density in the vacuum, but 7.5 Å more vacuum moved the energies of HN(CH₃)₂, CH₃ and Br by at most 0.001 eV (0.1% of their binding).", "method": "Plane-wave PAW DFT in our DFT code. rev-vdW-DF2 made the structures and vibrations, from starts that learned potentials proposed, and r²SCAN+rVV10, optB88-vdW and RPBE are single points on those structures. optB88-vdW is close kin to rev-vdW-DF2, so their agreement shows little, and RPBE has no dispersion, so it binds large fragments too weakly. A star marks what is adsorbed. Each fragment is alone in its cell on a clean face, where a film that grows is crowded and rough. Energies are electronic, with no zero-point energy unless they say so. The slab is Sc32Si32, with its lowest 32 atoms held, in a cell of 1.16 nm² by 25 Å, with a dipole correction. Its k-mesh is 2×2 shifted for structures and 3×3 for energies, which are extrapolated from a Gaussian smearing of 0.2 eV. Each energy had a search for lower electronic states. rev-vdW-DF2's also tested for a magnet, and the other methods have spin only where it found one. Wavenumbers are with the slab held still, so by the reduced mass the stretch of a bond to one of its atoms is too low, by up to about half where that atom is much the lighter. Reactants and products are each at their lowest found, and apart, from runs that aren't among those timed here. Free molecules and solids were relaxed in rev-vdW-DF2 too, in cells and meshes of their own, and each method has one cutoff for them and the slab. Atoms count as bonded within 1.22 times the sum of their covalent radii plus 0.1 Å, and hollows of different stacking aren't told apart.", "search": "The learned potential PET-MAD began 18 scans and 40 guesses with the bonds half made, and refined the lowest, which it also tried at 24 other places. Another learned potential climbed from 32 copies of the lowest tops. DFT tried 4 of the lowest paths, and a lower one may exist. Moves between sites and conformers are taken to be faster than the step. One calculator jumped between all these structures, which is the likely cause of any warning on its trajectory's energy.", "known_errors": ["Against 15 barriers of small molecules on Ru, Rh, Ir and NiAl, derived from measurements (three are those of functionals that match molecular beams, one of them RPBE), the mean absolute error was 0.41 eV (46% of the mean size) in rev-vdW-DF2, 0.50 (55%) in r²SCAN+rVV10, 0.35 (39%) in optB88-vdW and 0.16 (18%) in RPBE. On average rev-vdW-DF2 put the 7 from the gas 0.56 eV (77%) too low, the 5 splittings on the surface 0.29 eV (31%) too low and the 3 recombinations 0.28 eV (22%) too high. In rev-vdW-DF2, 29 differences between them of over 0.2 eV (0.87 on average) were 58% off, and 86% had the right sign. So rev-vdW-DF2 missed our pass mark (0.2 eV and 25%, with differences under 50% off and 85% right in sign). RPBE met it. Trends between faces are barely tested. No measured case had a halogen, a precursor or a large ligand, or was on Mo or a silicide.", "A random 162 steps were searched again on PET-MAD alone, about three times as hard and from another seed. In rev-vdW-DF2 its top was over 0.1 eV lower (about 14% of a typical barrier) in 24, and that much higher in 11. Only 10 of the lower ones were converged saddles that lead to the products, and those were at most 0.5 eV lower.", "As a test of the program alone, VASP made r²SCAN+rVV10 single points on the same structures for 1099 steps of smaller fragments without spin. Its barriers differed from our DFT code's by a mean 0.004 eV (0.6% of their mean size), and by at most 0.03."], "outcome": "The top is a saddle that was converged on DFT's forces, with a negative curvature along its mode. DFT relaxations from its two sides gave the structures before and after it. Those could stop at 0.05 eV/Å, so either may be a shelf and no true minimum.", "top_above_the_reactants_eV": {"rev-vdW-DF2": 0.52, "r²SCAN+rVV10": 0.57, "optB88-vdW": 0.51, "RPBE": 0.64, "range": "0.13 eV, 23% of their mean size (0.06 eV without RPBE)"}, "top_above_the_free_molecule_eV": {"rev-vdW-DF2": -0.33, "r²SCAN+rVV10": -0.36, "optB88-vdW": -0.36, "RPBE": 0.13, "range": "0.49 eV, 166% of their mean size (0.03 eV without RPBE)", "signs": "differ, but only by RPBE's"}, "reaction_energy_eV": {"rev-vdW-DF2": -1.34, "r²SCAN+rVV10": -1.4, "optB88-vdW": -1.47, "RPBE": -1.28, "range": "0.19 eV, 14% of their mean size (0.13 eV without RPBE)", "signs": "agree"}, "rates": {"about": "By transition-state theory, at kT/h over the highest in free energy of the top and the two sides, with no tunnelling, diffusion or count of equivalent paths. Where two fragments meet, a constant is per site, and is to be multiplied by both coverages. The adsorbate's atoms vibrate harmonically on a rigid slab, with imaginary modes and those under 50 cm⁻¹ raised to that, which understates the entropy of what is loosely bound.", "°C": [200, 300, 400], "forward": {"rev-vdW-DF2_zero_point_change_to_the_top_eV": -0.2, "rev-vdW-DF2_prefactor_over_the_top_at_300_°C_per_s": "1.8e+12", "log10_rate_constant_per_s": {"rev-vdW-DF2": [8.8, 9.5, 9.9], "r²SCAN+rVV10": [8.3, 9.0, 9.6], "optB88-vdW": [8.9, 9.6, 10.0], "RPBE": [7.6, 8.5, 9.1], "range": [1.3, 1.1, 0.9], "range_without_RPBE": [0.6, 0.6, 0.4]}}, "backward": {"rev-vdW-DF2_zero_point_change_to_the_top_eV": -0.07, "rev-vdW-DF2_prefactor_over_the_top_at_300_°C_per_s": "2.5e+13", "log10_rate_constant_per_s": {"rev-vdW-DF2": [-5.8, -2.3, 0.1], "r²SCAN+rVV10": [-6.8, -3.2, -0.7], "optB88-vdW": [-7.0, -3.3, -0.8], "RPBE": [-6.2, -2.7, -0.3], "range": [1.2, 1.0, 0.9], "range_without_RPBE": [1.2, 1.0, 0.9]}}, "from_the_gas": {"about": "Of an ideal gas that is trapped at every collision, and then either leaves or takes this step, on 15 sites a nm².", "collisions_per_site_and_s_at_10_Pa": [19000.0, 17000.0, 16000.0], "log10_chance_per_collision": {"rev-vdW-DF2": [0.0, 0.0, 0.0], "r²SCAN+rVV10": [0.0, 0.0, 0.0], "optB88-vdW": [0.0, 0.0, 0.0], "RPBE": [-2.6, -2.5, -2.4], "range": [2.6, 2.5, 2.4], "range_without_RPBE": [0.0, 0.0, 0.0]}}}, "in_rev-vdW-DF2": {"apart": {"H2O*": "O to 1 Sc", "H*": "H to 2 Sc", "OH*": "O to 2 Sc"}, "along_the_path": {"before": {"eV_against_the_top_on_the_structures_mesh": -0.33, "parting_O1–H3_Å": 0.99, "bonded": "O to 2 Sc"}, "top": {"eV_against_the_top_on_the_structures_mesh": 0.0, "parting_O1–H3_Å": 1.34, "bonded": "O to 2 Sc; H to 1 Si"}, "after": {"eV_against_the_top_on_the_structures_mesh": -1.93, "parting_O1–H3_Å": 3.93, "bonded": "O to 2 Sc; H to 2 Sc"}}, "at_the_top": {"bonds_to_the_slab_Å": {"O1–Sc(s)": [2.36, 2.36], "H3–Si(s)": [1.76]}, "own_bonds_Å": {"O1–H2": 0.97}, "bader_charge_e": -0.66, "bader_charges_e": {"O1": -1.22, "H2": 0.54, "H3": 0.03}, "work_function_eV": {"clean": 2.93, "with_it": 2.74}, "d_band_centre_of_the_bonded_atoms_when_clean_eV": 1.38, "largest_move_of_a_slab_atom_Å": 0.21, "wavenumbers_cm-1": "963i 115 186 267 413 553 578 1015 3648", "structure_Å": "O1 0.00 0.00 1.72; H2 -0.16 0.14 2.67; H3 -0.83 0.77 1.01; Sc(s) -0.96 -1.43 0.11; Sc(s) 1.35 1.07 0.11; Si(s) -1.35 1.24 -0.60"}}, "notes": ["No barrier was sought between the gas and its adsorbed state."], "run_times": ["a search for a fragment's poses with the learned potential PET-MAD (67 atoms): 180 s on 16 vCPUs (AMD EPYC).", "a search for a step's saddles with the learned potential PET-MAD (67 atoms): 590 s on 16 vCPUs (AMD EPYC).", "rev-vdW-DF2 search for a saddle and its ends in our DFT code, with the learned potential PET-MAD choosing the steps, 2 runs (67 atoms): 333 to 786 s each on 16 vCPUs (AMD EPYC, Intel Xeon).", "rev-vdW-DF2 relaxation of a slab in our DFT code (64 atoms): 66 s on 16 vCPUs (Intel Xeon).", "rev-vdW-DF2 single point on a slab in our DFT code, with a search for lower electronic states, 3 runs (64 to 67 atoms): 26 to 269 s each on 16 vCPUs (AMD EPYC, Intel Xeon).", "r²SCAN+rVV10 single point on a slab in our DFT code, with a search for lower electronic states, 2 runs (64 to 67 atoms): 99 to 114 s each on 16 vCPUs (AMD EPYC).", "optB88-vdW single point on a slab in our DFT code, with a search for lower electronic states, 2 runs (64 to 67 atoms): 34 to 51 s each on 16 vCPUs (AMD EPYC).", "RPBE single point on a slab in our DFT code, with a search for lower electronic states, 2 runs (64 to 67 atoms): 37 to 48 s each on 16 vCPUs (AMD EPYC, Intel Xeon).", "searches for saddles and their ends with a learned potential, and not DFT (67 atoms): 16 s on one shared H100.", "rev-vdW-DF2 force constants of an adsorbate by finite differences in our DFT code (67 atoms): 186 s on 16 vCPUs (AMD EPYC)."]}